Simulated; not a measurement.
{"material": "amorphous Zr₂Al₂O₇", "defect": "As in place of Al", "method": "These results are calculated by density functional theory, in the hybrid HSE06 unless a key names another functional. The film is modelled by 6 periodic cells, with no surface, which were chosen from 8 for a low energy and a wide gap. First the learned potential PET-MAD-S 1.6 quenched them from the melt at about 60 K/ps, with springs to keep hot anions from pairing. r²SCAN then aged each by keeping whichever of over 100 local disturbances lowered it, and r²SCAN+rVV10 relaxed it to zero stress. Plain r²SCAN then relaxed its atoms once more. Each site is a random Al atom of a cell. The film only relaxes about the defect, and isn't melted or annealed with it, so an impurity that was there during growth may be bonded otherwise. Our plane-wave PAW DFT code relaxed each charge at fixed volume and spin, first in r²SCAN (500 eV) from distorted starts and from the neighbouring charges' structures, and then in HSE06 (450 eV) from the best of those, at Γ. Spin–orbit coupling and zero-point motion are left out. Charged cells have Kumagai and Oba's correction, and vertical levels that of Gake et al., both in our own code, with the film's dielectric constants from perturbation theory in r²SCAN, at Γ in one to three of its cells.", "known_error": "In our tests, mostly on vacancies, H and main-group guests in oxides and nitrides, a site's thermodynamic level in HSE06 moved by 0.05 eV in VASP at the same structures (root mean square), by 0.2 in a cell four times as large, and by 0.2 with 60% more starts, which moved a mean of six sites by 0.1. Most hardly moved, and a few by 1 eV or more. Those starts moved HSE06's vertical levels by 0.4 eV, and formation energies in both HSE06 and r²SCAN by 0.2, apart from two sites in Si₃N₄. Where we compared them, HSE06's gaps of such cells lay from about 1.5 eV under measured ones (SiO₂ and AlN) to about 1 over (Nb₂O₅), so whether a level near an edge is in a real film's gap isn't settled.", "check_against_measurements": "In HSE06, eleven vertical levels in amorphous oxides were 0.9 eV from measured absorption, photoemission and detrapping energies (root mean square), which misses our bar of 0.6, though an absorption also has the attraction that these leave out. The error in a change was 1.2 eV, against 2.1 for predicting none. HSE06's thermodynamic levels in two silicate glasses failed against redox potentials in melts: under 80% of pairs were in order, and changes were worse than predicting none. A melt compensates each charge and these cells don't, and the errors follow the defect's charge, by about 1 eV for each unit.", "definitions": "A level is the Fermi level at which two relaxed charges are equal in energy, whatever barrier lies between them. A vertical level keeps the atoms of its first charge, and has no attraction between electron and hole. Each method's edges are its own highest filled and lowest empty levels of the same cell with nothing added. They can be tail states, and they and the film's own traps can lie on the miscoordinated atoms that a fast quench leaves. U is the level at which a charge gains an electron less that at which it loses one. It is given only at sites where every carrier is on or beside the defect, and the spin on the As changes in both steps with no bond between anions made or broken, so its mean needn't be the difference of the mean levels. A carrier counts as spread if under about half of it lies in a sphere of 15 atoms' volume. So small a cell can't hold a shallow, hydrogen-like state. A state with no unpaired electron is spin-restricted. Each method has its own state of each charge, which is the lowest that it found, except that one with a spread carrier has to be 0.7 eV lower to count, and one with a carrier trapped elsewhere 0.5 eV. Charges that weren't tried can be lower, as the film itself can trap further carriers. A bond is any contact within 0.45 Å of the covalent radii's sum that no third atom bridges at over 80°. Formation energies have the Fermi level at the method's own valence edge, and exchange atoms with black As and fcc Al. They leave out what the glass itself gained, where undoing the defect shows a gain. If the As held all the change, its formal valence would be the charge plus 3. An atom's spin or share is that in its Voronoi cell.", "charges_tried": ["+2", "+1", "0", "−1"], "site": "5 of 6", "place_angstrom": [0.9, 4.27, 7.18], "bonds_of_the_Al_that_was_there_in_r2scan": "O at 1.74, O at 1.75, O at 1.78, O at 1.78 Å", "the_host_cells_atoms_by_number_of_bonds_in_r2scan": {"Al": {"4": 6, "5": 8, "6": 6}, "O": {"2": 1, "3": 45, "4": 22, "5": 2}, "Zr": {"5": 1, "6": 5, "7": 12, "8": 2}}, "structure_before_relaxing_made_from_the_r2scan_host": {"lattice_angstrom": [[10.869, -0.009, 0.049], [-0.009, 10.993, -0.006], [0.049, -0.006, 10.431]], "positions_angstrom": {"Al1": [4.54, 2.2, 2.85], "Al2": [7.23, 6.58, 1.4], "Al3": [8.77, 4.85, 7.53], "Al4": [7.01, 7.08, 8.87], "Al5": [2.07, 6.8, 0.19], "Al6": [7.71, 7.57, 6.02], "Al7": [2.4, 2.73, 5.15], "Al8": [10.61, 6.17, 1.85], "Al9": [3.78, 3.19, 8.09], "Al10": [0.81, 1.35, 6.95], "Al11": [2.2, 9.69, 9.17], "Al12": [6.32, 4.21, 2.94], "Al13": [1.89, 7.08, 7.37], "Al14": [6.48, 4.08, 9.86], "Al15": [10.73, 0.27, 9.33], "Al16": [2.63, 1.6, 0.32], "Al17": [9.0, 5.16, 4.29], "Al18": [6.86, 0.26, 3.56], "Al19": [4.09, 6.06, 8.89], "O20": [10.3, 10.08, 3.22], "O21": [1.22, 5.75, 6.29], "O22": [7.69, 0.36, 1.95], "O23": [5.91, 7.18, 5.48], "O24": [10.47, 1.78, 8.33], "O25": [1.42, 1.98, 3.73], "O26": [4.53, 3.98, 2.56], "O27": [4.63, 10.39, 7.67], "O28": [9.18, 8.86, 5.87], "O29": [0.25, 7.78, 7.9], "O30": [10.21, 2.39, 2.43], "O31": [8.55, 1.32, 4.14], "O32": [1.42, 8.1, 5.55], "O33": [4.32, 8.1, 2.23], "O34": [5.29, 10.44, 3.0], "O35": [7.63, 3.9, 8.44], "O36": [5.32, 7.36, 8.68], "O37": [1.88, 6.07, 2.02], "O38": [0.51, 9.73, 10.02], "O39": [10.82, 4.63, 1.04], "O40": [3.54, 6.63, 4.18], "O41": [6.42, 0.64, 5.35], "O42": [9.19, 2.91, 10.43], "O43": [3.74, 6.48, 6.97], "O44": [0.26, 7.19, 0.34], "O45": [8.87, 6.48, 2.0], "O46": [2.47, 8.55, 0.35], "O47": [7.41, 9.53, 4.18], "O48": [6.85, 8.86, 7.02], "O49": [2.08, 10.28, 2.38], "O50": [0.95, 1.31, 10.34], "O51": [6.52, 2.17, 9.91], "O52": [3.2, 10.86, 10.04], "O53": [3.78, 2.18, 9.52], "O54": [10.35, 4.6, 8.26], "O55": [3.42, 3.81, 6.41], "O56": [3.84, 1.22, 1.6], "O57": [3.95, 1.98, 4.45], "O58": [6.32, 2.14, 3.16], "O59": [8.75, 4.31, 5.85], "O60": [2.49, 1.23, 6.31], "O61": [0.74, 2.95, 6.05], "O62": [5.01, 1.94, 7.36], "O63": [8.09, 3.92, 3.42], "O64": [10.67, 5.2, 3.64], "O65": [2.02, 3.2, 0.94], "O66": [2.32, 4.39, 4.16], "O67": [6.96, 5.92, 10.2], "O68": [0.12, 7.64, 2.97], "O69": [9.61, 9.98, 8.11], "O70": [7.2, 0.06, 8.56], "O71": [9.12, 0.4, 10.19], "O72": [4.91, 4.48, 8.81], "O73": [3.83, 6.16, 0.27], "O74": [8.26, 1.65, 6.8], "O75": [1.89, 3.52, 8.45], "O76": [9.44, 9.06, 1.13], "O77": [2.25, 6.23, 8.94], "O78": [1.17, 10.76, 7.96], "O79": [8.04, 6.51, 7.5], "O80": [5.61, 10.26, 0.19], "O81": [6.89, 3.91, 1.23], "O82": [6.0, 4.2, 4.88], "O83": [10.73, 0.31, 5.83], "O84": [6.07, 6.02, 2.65], "O85": [2.76, 8.61, 7.89], "O86": [4.41, 9.47, 5.24], "O87": [7.09, 8.33, 1.95], "O88": [8.47, 6.82, 4.56], "O89": [7.97, 8.31, 9.63], "Zr90": [5.14, 0.71, 9.17], "Zr91": [10.55, 0.92, 3.88], "Zr92": [4.37, 0.57, 5.95], "Zr93": [3.9, 10.02, 1.46], "Zr94": [7.96, 10.5, 6.7], "Zr95": [8.28, 1.89, 8.83], "Zr96": [4.37, 5.26, 5.45], "Zr97": [0.68, 9.19, 1.63], "Zr98": [0.15, 9.37, 6.51], "Zr99": [9.99, 8.29, 9.5], "Zr100": [1.05, 3.66, 2.59], "Zr101": [7.61, 10.09, 0.36], "Zr102": [0.35, 3.29, 9.92], "Zr103": [8.88, 8.44, 3.13], "Zr104": [4.71, 8.46, 6.99], "Zr105": [7.42, 2.65, 5.23], "Zr106": [8.27, 2.4, 1.75], "Zr107": [3.98, 5.94, 2.19], "Zr108": [5.53, 8.5, 3.76], "Zr109": [1.43, 6.46, 4.34], "As110": [0.9, 4.27, 7.18]}}, "gap_in_hse06_ev": 4.98, "gap_in_r2scan_ev": 3.8, "levels": [{"charges": "+2/+1", "above_valence_edge_in_hse06_ev": 3.73, "below_conduction_edge_in_hse06_ev": 1.25, "above_valence_edge_in_r2scan_ev": 2.77}, {"charges": "+1/0", "above_valence_edge_in_hse06_ev": 1.32, "below_conduction_edge_in_hse06_ev": 3.66, "above_valence_edge_in_r2scan_ev": 0.59}, {"charges": "0/−1", "above_valence_edge_in_hse06_ev": 4.6, "below_conduction_edge_in_hse06_ev": 0.38, "above_valence_edge_in_r2scan_ev": 3.75}, {"charges": "+2/0", "above_valence_edge_in_hse06_ev": 2.52, "below_conduction_edge_in_hse06_ev": 2.45, "above_valence_edge_in_r2scan_ev": 1.68}], "vertical_levels": [{"from_charge": "+1", "to_charge": "+2", "above_valence_edge_in_hse06_ev": 1.49, "below_conduction_edge_in_hse06_ev": 3.48}, {"from_charge": "+1", "to_charge": "0", "above_valence_edge_in_hse06_ev": 4.46, "below_conduction_edge_in_hse06_ev": 0.51}, {"from_charge": "0", "to_charge": "+1", "above_valence_edge_in_hse06_ev": -0.06, "below_conduction_edge_in_hse06_ev": 5.03, "notes_on_hse06": ["Here it lies within the valence band."]}, {"from_charge": "−1", "to_charge": "0", "above_valence_edge_in_hse06_ev": 2.16, "below_conduction_edge_in_hse06_ev": 2.82}], "u_by_charge_in_hse06_ev": {"+1": -2.41, "0": 3.28}, "states_in_hse06": [{"charge": "+2", "unpaired_electrons": 0, "lowest_of_the_charges_tried_at_fermi_levels": "below 2.52 eV", "formation_energy_in_r2scan_ev": 1.83, "correction_included_in_hse06_ev": 0.66, "bonds_of_the_added_As": "O at 1.67, O at 1.68, O at 1.68, O at 1.70 Å", "unpaired_electrons_tried_in_either_method": [0], "starts": {"HSE06": 1, "r²SCAN": 8}, "largest_force_ev_per_angstrom": 0.035, "relaxed_positions_of_atoms_that_moved_over_0.15_angstrom": {"Al3": [8.6, 4.87, 7.45], "Al9": [4.15, 3.16, 7.97], "O21": [1.17, 5.68, 6.44], "O25": [1.33, 2.07, 3.92], "O32": [1.39, 7.96, 5.62], "O53": [3.68, 2.15, 9.32], "O54": [10.21, 4.67, 8.19], "O61": [0.71, 3.04, 6.21], "O62": [5.22, 1.92, 7.27], "O75": [1.66, 3.72, 8.61], "Zr102": [0.25, 3.13, 10.13], "As110": [0.78, 4.3, 7.32]}}, {"charge": "+1", "unpaired_electrons": 1, "carriers": "on or beside the defect", "formation_energy_in_r2scan_ev": 4.6, "correction_included_in_hse06_ev": 0.23, "bonds_of_the_added_As": "O at 1.74, O at 1.78, O at 1.81, O at 1.88 Å", "atoms_with_most_spin": [{"atom": "As110", "spin": 0.35}, {"atom": "O21", "spin": 0.21, "from_the_added_atom_angstrom": 1.9, "bonds": "As at 1.88, Al at 1.92, Zr at 2.08 Å"}, {"atom": "O75", "spin": 0.18, "from_the_added_atom_angstrom": 1.8, "bonds": "As at 1.81, Al at 2.14, Zr at 2.15 Å"}], "other_minima": [{"uncorrected_energy_over_this_in_hse06_ev": 0.16, "unpaired_electrons": 1}], "unpaired_electrons_tried_in_either_method": [1], "starts": {"HSE06": 2, "r²SCAN": 14}, "largest_force_ev_per_angstrom": 0.038, "relaxed_positions_of_atoms_that_moved_over_0.15_angstrom": {"O21": [0.95, 5.89, 6.21], "O25": [1.34, 2.06, 3.88], "O61": [0.76, 3.07, 6.21], "O75": [1.85, 3.34, 8.59], "Zr102": [0.29, 3.15, 10.06], "As110": [1.07, 4.38, 7.32]}}, {"charge": "0", "unpaired_electrons": 0, "carriers": "on or beside the defect", "lowest_of_the_charges_tried_at_fermi_levels": "above 2.52 eV and below 4.60 eV", "formation_energy_in_r2scan_ev": 5.19, "bonds_of_the_added_As": "O at 1.72, O at 1.75, O at 1.79, Al at 2.63 Å", "unpaired_electrons_tried_in_either_method": [0, 2], "starts": {"HSE06": 1, "r²SCAN": 31}, "largest_force_ev_per_angstrom": 0.018, "relaxed_positions_of_atoms_that_moved_over_0.15_angstrom": {"Al3": [8.66, 5.09, 7.62], "Al6": [7.56, 7.6, 5.94], "Al9": [4.27, 3.16, 7.98], "Al15": [10.68, 0.12, 9.27], "O21": [1.16, 5.69, 6.43], "O23": [5.8, 7.25, 5.37], "O25": [1.35, 2.08, 3.92], "O29": [0.32, 7.93, 7.88], "O30": [10.32, 2.31, 2.33], "O37": [1.91, 5.93, 2.12], "O38": [0.47, 9.59, 9.96], "O39": [10.81, 4.54, 1.21], "O44": [0.36, 7.11, 0.48], "O48": [6.77, 8.94, 6.91], "O50": [0.98, 1.14, 10.33], "O53": [3.63, 2.16, 9.25], "O54": [9.51, 6.04, 8.91], "O55": [3.52, 3.81, 6.52], "O56": [3.93, 1.24, 1.46], "O61": [0.83, 3.01, 6.27], "O62": [5.3, 1.93, 7.26], "O65": [1.99, 3.04, 1.03], "O66": [2.38, 4.41, 4.33], "O69": [9.58, 10.14, 7.93], "O75": [1.16, 3.99, 8.7], "O79": [7.58, 6.48, 7.33], "Zr99": [9.97, 7.81, 9.52], "Zr102": [0.24, 3.05, 10.22], "As110": [0.3, 4.35, 7.25]}}, {"charge": "−1", "unpaired_electrons": 1, "carriers": "on or beside the defect", "lowest_of_the_charges_tried_at_fermi_levels": "above 4.60 eV", "formation_energy_in_r2scan_ev": 8.94, "correction_included_in_hse06_ev": -0.03, "bonds_of_the_added_As": "O at 1.74, O at 1.77, Al at 2.69 Å", "atoms_with_most_spin": [{"atom": "As110", "spin": 0.57}], "unpaired_electrons_tried_in_either_method": [1], "starts": {"HSE06": 1, "r²SCAN": 30}, "largest_force_ev_per_angstrom": 0.039, "relaxed_positions_of_atoms_that_moved_over_0.15_angstrom": {"Al3": [8.64, 5.09, 7.64], "Al9": [4.24, 3.15, 8.04], "Al13": [2.01, 7.03, 7.48], "Al15": [10.68, 0.07, 9.27], "Al19": [4.22, 6.1, 8.96], "O21": [1.73, 6.06, 6.05], "O23": [5.89, 7.37, 5.35], "O25": [1.25, 2.07, 3.99], "O29": [0.38, 7.81, 7.74], "O32": [1.25, 8.48, 5.09], "O36": [5.32, 7.52, 8.8], "O38": [0.51, 9.53, 9.9], "O39": [10.84, 4.53, 1.24], "O42": [9.05, 2.88, 10.53], "O43": [4.01, 6.42, 7.07], "O50": [0.97, 1.05, 10.39], "O53": [3.62, 2.14, 9.3], "O54": [9.48, 6.06, 8.89], "O55": [3.4, 3.73, 6.6], "O56": [3.96, 1.22, 1.47], "O59": [8.68, 4.4, 5.95], "O61": [0.8, 2.99, 6.36], "O62": [5.27, 1.93, 7.29], "O65": [1.97, 2.96, 1.14], "O66": [2.47, 4.3, 4.26], "O72": [5.04, 4.5, 8.89], "O75": [1.18, 3.81, 8.87], "O79": [7.57, 6.5, 7.31], "O82": [5.84, 4.2, 4.92], "Zr96": [4.11, 5.22, 5.48], "Zr99": [9.98, 7.86, 9.42], "Zr100": [1.1, 3.7, 2.76], "Zr102": [0.19, 2.94, 10.35], "Zr106": [8.22, 2.4, 1.93], "Zr109": [1.48, 6.72, 4.24], "As110": [0.33, 4.31, 7.44]}}]}